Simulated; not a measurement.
{"formula": "GdBi2O4At", "space_group": "P4/mmm", "property": "Mössbauer parameters", "of": {"nucleus": "155Gd"}, "method": {"name": "r²SCAN", "program": "our DFT code", "known_error": "In our tests its isomer shifts missed 17 measured ones by 0.02 mm/s on average, of a range of 0.7."}, "notes": ["The parameters are for atoms at rest. Velocities are for the γ ray of 86.5 keV. The coupling is eQVzz, for the ground level's tabulated quadrupole moment Q of +1270 mb (Stone, IAEA, INDC(NDS)-0833, 2021).", "The isomer shift is against a source in SmPd₃, from the density at the nucleus by a straight line that is fitted to the measured shifts of 17 sites. Thirteen of those sites are in closely related silicides, and none is in an oxide. In our tests on three metals, Vzz was 0.4 to 1.6 times the measured one.", "Spin–orbit coupling is left out, which can move the gradients at and beside Gd, Bi and At. In our tests it moved some heavy elements' by next to nothing, and Bi's in Bi₂Se₃ by over half.", "The gradients are those of the magnetic state, whose order, uneven filling of the orbitals or slight distortion can give a site a gradient or an asymmetry that the structure's symmetry forbids.", "The remaining notes are on the crystal's structure and ground state.", "Nearly all the compounds of At from which the hull is built are copies of like elements' compounds, so a missing competing phase is likelier than usual.", "Spin–orbit coupling, left out unless a result names it, is strong in At. In our r²SCAN tests it raised four astatides' formation energies by 0.2 eV per At atom, lowered KAtF₄'s by as much, and narrowed the astatides' gaps by up to 0.9 eV.", "The ground state's two gaps alone don't show whether spin–orbit coupling has inverted the bands.", "With spin–orbit coupling a gap in r²SCAN is usually too narrow, unless the bands are inverted, so it needn't be nearer the real one than the gap without.", "r²SCAN can choose the wrong magnetic order, or give one to a crystal that really has none."], "caution": "The crystal's structure or ground state is in some doubt; see the notes after the results.", "values": {"sites": {"Gd": {"isomer_shift_mm_per_s": 0.54, "quadrupole_coupling_mm_per_s": -1.92, "Vzz_1e21_V_per_m2": -4.36, "asymmetry": 0, "Vzz_axis": "along c"}}}, "structure": {"cell": {"a": 3.95, "c": 9.862}, "sites": [["Gd", "1a", 0, 0, 0], ["Bi", "2h", 0.5, 0.5, 0.2512], ["O", "4i", 0, 0.5, 0.1423], ["At", "1b", 0, 0, 0.5]], "relaxed_in": "r²SCAN", "starting_structure": "a guess, made by putting other elements into another crystal's structure, with its cell estimated from like compounds, by learned potentials and a fit to DFT's volumes"}, "ground_state": {"method": "r²SCAN", "program": "our DFT code", "energy_above_hull_meV_per_atom": 0, "magnetic_order": "antiferromagnetic", "kind_of_order_is_decided_in_this_method": false}, "repeats": [{"of": "a Mössbauer calculation", "report": ["Mössbauer parameters of ¹⁵⁵Gd, by VASP in r²SCAN, for the crystal at rest. Every atom is held where it was in our DFT code's calculation of the quadrupole splitting.", "Gd: quadrupole coupling eQVzz −1.80 mm/s, from Vzz = −4.09 along c and η = 0.", "Vzz is in 10²¹ V/m², and the coupling is for Q = +1270 mb, which is the ground level's.", "Spin–orbit coupling is left out, which can move the gradients at and beside Gd, Bi and At.", "By ABINIT in r²SCAN, with every atom held where it was in our DFT code's calculation, the isomer shift of ¹⁵⁵Gd is +0.53 mm/s at Gd. ABINIT freezes the core electrons, so it has a straight-line calibration of its own, which misses 17 measured sites by 0.03 mm/s on average.", "ABINIT's shift is for our DFT code's structure, and comes from a line of its own, fitted to nearly the same measured crystals. The number of sites follows from the structure, which the repeat holds, so it isn't checked."], "run_times": {"this_calculation": ["ABINIT, r²SCAN electron densities at the nuclei with their ground state (16 atoms, 64 k-points, spin-polarised): 50 min on 16 vCPUs (AMD EPYC)."]}}], "notes_on_the_results": {"notes": ["No hyperfine field is given, since in our tests at Eu and Gd its contact part was 3 to 8 times the whole measured field.", "The remaining notes are on the crystal's structure and ground state.", "The magnetic order is undecided, since the lowest states are too close to rank with confidence.", "At its size, the gap in r²SCAN is typically 20 to 40% too narrow, by our tests, and can be under half the real one."]}}